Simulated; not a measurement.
{"formula": "ScRuPdZn", "space_group": "Pmmm", "property": "optical response and colour of a metal", "method": {"name": "r²SCAN", "program": "dft", "known_error": "In our tests on 21 metals, its reflectance near 633 nm missed the measured one by 4 percentage points in the median, but by 19 to 28 in copper, TiN and AuAl₂, and in an earlier test by 38 in VN."}, "notes": ["The spectrum is that of independent particles, without local fields or spin–orbit coupling. The free electrons' damping isn't calculated, but taken as 0.1 eV. The transitions between bands are smeared by 0.1 eV, and their lifetimes, which would smooth peaks and dips, are left out.", "A reflectance is a flat surface's at normal incidence, and the colour is that of its mirror reflection in daylight. They and ε are means over polarisations. The film is free-standing and has that mean ε, and the sunlight is AM1.5G. The sphere is far smaller than the wavelength, and a value for a range is a mean over photon energy. The dip is the lowest clear local minimum from 390 to 750 nm, and its place is only rough.", "The lowest plasmon is taken as the first energy at which ε₁ rises through zero with an ε₂ under 2, or under 5 if that zero is sharp. The strongest peak of energy loss can lie far higher. Over 8 eV ε₁ often grazes zero, so the plasmon can be many eV wide, and another zero could have counted. Its energy hasn't been tested against measurement."], "values": {"unscreened_plasma_energy_of_free_electrons_eV": 4.68, "least_unscreened_plasma_energy_over_polarisations_eV": 3.97, "polarisation_of_plasmon_and_onset": "along c", "lowest_plasmon_eV": 12.88, "interband_onset_eV": null, "reflectance_percent": {"450 nm": 52, "550 nm": 54, "633 nm": 55, "650 nm": 56}, "permittivity_at_633_nm": {"ε1": 4.0, "ε2": 24}, "dip_in_reflectance": {"wavelength_nm": 400, "reflectance_percent": 50}, "interband_ε2": {"0.5 eV": 18, "0.75 eV": 26, "1 eV": 26, "1.25 eV": 18, "1.5 eV": 19, "2 eV": 22, "3 eV": 17, "5 eV": 8.0}, "colour_CIELAB": {"L*": 78, "a*": -1, "b*": 2, "C*": 2}, "sunlight_absorbed_by_an_opaque_piece_percent": 45, "daylight_through_a_10_nm_film_percent": 19, "width_of_hyperbolic_range_eV": 0.0, "absorption_of_a_small_sphere_in_water_um2_per_um3": {"400 to 700 nm": 12, "700 to 1350 nm": 5.1}, "mean_interband_ε2_from_800_to_2500_nm": 22}, "structure": {"cell": {"a": 3.305, "b": 4.208, "c": 4.318}, "sites": [["Sc", "1a", 0, 0, 0], ["Ru", "1f", 0.5, 0.5, 0], ["Pd", "1d", 0.5, 0, 0.5], ["Zn", "1g", 0, 0.5, 0.5]], "relaxed_in": "r²SCAN", "starting_structure": "a calculated one from the Alexandria database"}, "ground_state": {"method": "r²SCAN", "program": "dft", "energy_above_hull_meV_per_atom": 6, "magnetic_order": "none"}, "notes_on_the_results": {"notes": ["The free electrons' plasma energy is 4.68 eV (4.0 along a, 4.8 along b and 5.1 along c). The plasmon is given for light polarised along c, where the crystal conducts best. That polarisation's ε₁ first rises through zero at 1.27 eV, but with an ε₂ of 16 that is too damped to count as a plasmon. The lowest zero that is sharp, or has little loss, is the plasmon at 12.88 eV.", "Up to 8 eV, the mean ε₂ of the transitions between bands has local peaks of 29 at 0.9 eV and 27 at 1.8 eV. For light polarised along c, the ε₂ of the transitions between bands is already over 1 at 0.3 eV, the lowest energy that is looked at, so no onset is given. A clear window, in which it stays under 1 just above the plasmon, is looked for only where the plasmon lies under 5 eV.", "At 633 nm, by axis, ε is 9.6 + 26i along a, 6.0 + 22i along b and −3.8 + 23i along c. Depending on the polarisation, it reflects 54% along a, 51% along b and 59% along c, a contrast of 8 points.", "The absorption of a small sphere of it in water has no strong, clear peak between 0.5 and 5 eV, but rises to 64 μm² per μm³ by 5 eV. The sphere's plasmon needs ε₁ near −3.5 and a small ε₂.", "From 1.85 eV to 2.95 eV, ε₁ is negative for one polarisation and positive for another, and that is the widest of several such stretches. But to count as hyperbolic it has to be larger in size than ε₂ in both, and no such range is 0.05 eV wide. Within that stretch it comes nearest at 2.00 eV, where ε is 10 + 26i along a, 5.9 + 21i along b and −3.7 + 22i along c."]}, "run_times": {"this_property": ["r²SCAN single point with independent-particle optics (4 atoms, 980 k-points, 490-point k-mesh for the optics, 64 bands, k·p interpolation between the k-points): 45 s on 4 vCPUs (AMD EPYC)."]}}